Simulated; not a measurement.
{"formula": "La2H2I3Cl", "space_group": "P3m1", "property": "band gap", "method": {"name": "HSE06, without phonons or spin–orbit coupling, but for the values that name the coupling", "program": "dft"}, "notes": ["HSE06's band edges were sought on its k-mesh, at points where the ground state's bands lie at or near their edges, and where its own levels pointed to a narrower gap. So a place that symmetry doesn't fix is usually taken from those bands, and is only rough.", "The change that spin–orbit coupling makes to the gap is from HSE06 made self-consistent with it.", "Coordinates of k are in the reciprocal axes of the conventional cell."], "values": {"band_gap_eV": 4.16, "gap_type": "indirect, but nearly direct", "valence_top_at": "near k = (0.08, 0, 0.07)", "conduction_bottom_at": "Γ", "least_direct_gap_eV": 4.19, "least_direct_gap_at": "Γ", "band_gap_with_spin_orbit_eV": 3.97, "least_direct_gap_with_spin_orbit_eV": 3.99}, "structure": {"cell": {"a": 4.174, "c": 14.85}, "sites": [["La", "1a", 0, 0, 0], ["La", "1a", 0, 0, 0.4721], ["H", "1b", "1/3", "2/3", 0.4754], ["H", "1c", "2/3", "1/3", 1], ["I", "1b", "1/3", "2/3", 0.1479], ["I", "1b", "1/3", "2/3", 0.8521], ["I", "1c", "2/3", "1/3", 0.6212], ["Cl", "1c", "2/3", "1/3", 0.3584]], "relaxed_in": "r²SCAN+rVV10", "starting_structure": "a calculated one from the Open Quantum Materials Database"}, "ground_state": {"method": "r²SCAN+rVV10", "program": "dft", "energy_above_hull_meV_per_atom": 3, "band_gap_eV": 3.46, "band_gap_with_spin_orbit_eV": 3.29, "magnetic_order": "none"}, "notes_on_the_results": {"notes": ["At their nearest, the two edges' k-points lie 0.14 Å⁻¹ apart."], "on_the_method": {"known_error": "In our tests on ten ionic halides to which it gave 4 to 6 eV, HSE06 was 1.1 to 2.6 eV narrower than the measured band gap."}}, "run_times": {"this_property": ["HSE06 single point with band energies, 2 runs (8 atoms, 36 k-points): 26 s (bands at 3 k-points) and 31 s (bands at 6 k-points) on 16 vCPUs (Intel Xeon).", "HSE06+SOC single point with band energies (8 atoms, 36 k-points, bands at 3 k-points): 3.2 min on 16 vCPUs (AMD EPYC).", "Together these used 67 vCPU-minutes."]}}